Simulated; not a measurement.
{"material": "amorphous Si₆₀C₄₀ at 2.468 g/cm³", "family": "covalent amorphous films", "design": {"base": "C", "second": "Si", "second_percent": 60, "third": null, "third_percent": 0, "fourth": null, "fourth_percent": 0, "packing": 98}, "nominal_atomic_percent": {"C": 40.0, "Si": 60.0}, "method": "One cell of this glass, which learned potentials quenched from the melt and DFT then relaxed. One cell's values scatter about the glass's. Springs hindered gas molecules from forming while it was hot, and where there is Si they also hinder any O from bonding to C or H. The density is an input. So fast a quench leaves far more dangling bonds than a real film has, and the composition may really crystallise or unmix. VASP then calculated the cells in r²SCAN+rVV10 at one k-point, without spin. A cell counts as relaxed if no force is over 0.15 eV/Å. A learned potential proposes how the ions follow a strain or a field, and directions in which it slides are pinned. That can leave one cell's modulus a fifth too high. The moduli are Voigt's averages, an upper bound. Neighbours are counted within 0.4 Å of the sum of their covalent radii but not across four-membered rings, and their means are over the atoms other than hydrogen. The mean bond length averages each kind of bond's median, and leaves out bonds to hydrogen. The formation energy is from the elements' crystals and molecules, whose runs had their own cutoff and k-meshes, with no correction. The electrons' responses are plain r²SCAN's. The spectrum is of independent electrons on a finer mesh, with the empty bands raised by HSE06's shift. The index is at 633 nm, from ε∞ in a finite field, with that spectrum's dispersion. A defect's absorption can pull a cell's index below √ε∞.", "check_against_measurements": {"summary": "Against measurements on deposited films, at their measured densities, this method's mean error, and its root-mean-square error in a change, were: Young's modulus 15% high and 31% (9 cases, and 4 with no value); index 31% high and 76% (10 cases, and 7 with no value); dielectric constant κ 4% low and 23% (13 cases, and 1 with no value). Over amorphous materials of all sorts, they were 1% high and 2% for 50 bond lengths, and 1% high and 13% for 53 coordination numbers. The index did no better than predicting no change. No formation energy or thermal conductivity was compared.", "properties": {"Young's modulus": {"bar": "missed, with an error in a change of 31%, against a bar of 22% and 143% for predicting no change", "least_change_taken_as_resolved": "37%"}, "dielectric constant κ": {"bar": "missed, with an error in a change of 23%, against a bar of 15% and 40% for predicting no change", "least_change_taken_as_resolved": "27%"}, "mean bond length": {"bar": "missed, with an error in a change of 2.7% among films, against a bar of 2% and 22% for predicting no change", "least_change_taken_as_resolved": "4%"}, "mean coordination number": {"bar": "missed, with an error in a change of 13% (15% among films), against a bar of 10% and 69% for predicting no change", "least_change_taken_as_resolved": "17%"}}, "failed": {"refractive index": "an error in a change of 76%, against a bar of 3.5% and 18% for predicting no change"}}, "atoms_in_the_cell": {"C": 40, "Si": 60}, "density_g_per_cm3": 2.468, "youngs_modulus_gpa": 174.553, "mean_coordination": 3.84, "mean_bond_length_angstrom": 2.019, "formation_energy_ev_per_atom": 0.252, "pressure_gpa": -9.432, "bulk_modulus_gpa": 84.536, "shear_modulus_gpa": 75.508, "hse06_gap_between_levels_at_gamma_ev": 0.211, "failures": ["It gave no response to a field. Its gap in r²SCAN is under 0.25 eV, which is too narrow for a finite field."], "structure_from_the_learned_potential": {"cubic_cell_side_angstrom": 11.337, "positions_angstrom": {"C": [[1.523, 0.284, 5.059], [3.893, 3.42, 0.931], [3.053, 8.854, 5.909], [5.225, 6.178, 1.373], [4.292, 4.679, 3.845], [3.33, 2.898, 6.203], [8.418, 9.295, 8.616], [4.062, 10.204, 9.346], [3.782, 2.176, 9.312], [5.59, 10.053, 4.212], [10.11, 4.679, 9.038], [4.647, 1.606, 3.448], [7.075, 1.604, 4.814], [8.871, 2.571, 6.696], [7.075, 0.592, 1.743], [4.485, 0.348, 0.503], [10.319, 1.398, 8.993], [4.941, 5.188, 9.753], [4.576, 5.808, 6.68], [6.384, 2.543, 10.669], [1.867, 3.254, 4.02], [7.716, 5.141, 11.087], [7.276, 4.978, 5.116], [4.535, 0.318, 6.645], [3.305, 7.665, 10.94], [1.907, 1.301, 1.785], [5.544, 7.385, 4.35], [7.061, 8.659, 1.952], [9.57, 11.185, 6.386], [8.238, 8.205, 5.716], [4.482, 10.231, 1.068], [6.331, 7.935, 10.412], [6.026, 3.206, 7.523], [2.965, 8.027, 2.733], [6.732, 3.688, 2.286], [7.389, 6.116, 8.046], [11.047, 8.863, 6.067], [5.749, 8.67, 7.246], [1.437, 10.962, 7.684], [0.398, 2.561, 6.918]], "Si": [[4.682, 8.992, 10.799], [1.402, 7.101, 3.49], [1.336, 8.138, 5.575], [1.568, 2.274, 5.597], [2.596, 9.636, 1.805], [9.427, 9.396, 10.256], [1.892, 4.999, 8.632], [4.125, 8.609, 4.21], [4.161, 7.623, 7.233], [3.452, 6.789, 1.289], [2.791, 10.8, 6.293], [7.235, 3.178, 5.999], [10.979, 5.17, 10.85], [8.992, 1.292, 5.227], [7.809, 8.311, 0.351], [3.754, 1.631, 1.719], [1.711, 8.678, 11.005], [10.388, 1.411, 3.074], [9.216, 9.38, 6.834], [6.462, 8.671, 5.373], [3.76, 2.969, 4.366], [8.284, 4.919, 9.285], [0.689, 1.32, 8.211], [7.193, 2.826, 8.974], [10.264, 0.517, 10.671], [2.39, 5.072, 4.277], [2.18, 4.457, 0.925], [1.974, 2.713, 9.619], [7.53, 3.418, 0.577], [6.5, 1.96, 3.029], [3.651, 0.53, 10.202], [5.41, 5.67, 5.0], [6.349, 7.144, 2.636], [8.906, 0.995, 7.851], [11.2, 6.112, 8.499], [7.002, 7.966, 8.591], [5.718, 5.076, 7.995], [10.28, 3.115, 7.88], [7.316, 10.951, 9.028], [4.688, 3.396, 10.501], [4.422, 2.126, 7.455], [5.286, 10.4, 7.9], [4.997, 4.475, 2.098], [2.99, 4.751, 6.559], [2.143, 10.195, 9.253], [8.861, 1.347, 1.236], [6.046, 6.112, 10.993], [11.061, 7.605, 10.322], [3.503, 6.506, 9.443], [6.17, 10.162, 2.325], [1.242, 0.047, 3.095], [5.416, 0.455, 4.889], [1.298, 1.092, 11.311], [8.173, 6.282, 6.277], [1.012, 2.844, 2.442], [0.116, 10.734, 6.197], [8.928, 6.116, 0.829], [7.636, 5.152, 3.158], [9.935, 7.593, 5.041], [6.29, 0.787, 0.018]]}}, "structure_relaxed_by_dft": {"cubic_cell_side_angstrom": 11.337, "positions_angstrom": {"C": [[1.525, 0.278, 5.052], [3.87, 3.446, 0.922], [3.062, 8.842, 5.921], [5.238, 6.192, 1.376], [4.275, 4.705, 3.84], [3.328, 2.882, 6.2], [8.402, 9.288, 8.604], [4.041, 10.209, 9.356], [3.806, 2.177, 9.297], [5.564, 10.051, 4.209], [10.102, 4.666, 9.046], [4.642, 1.623, 3.441], [7.065, 1.589, 4.814], [8.849, 2.568, 6.7], [7.085, 0.602, 1.737], [4.5, 0.367, 0.502], [10.307, 1.416, 8.975], [4.953, 5.194, 9.753], [4.572, 5.804, 6.675], [6.387, 2.559, 10.675], [1.873, 3.256, 4.032], [7.726, 5.147, 11.092], [7.263, 4.97, 5.12], [4.535, 0.321, 6.643], [3.298, 7.663, 10.941], [1.896, 1.275, 1.765], [5.544, 7.384, 4.346], [7.112, 8.667, 1.977], [9.569, 11.166, 6.366], [8.217, 8.185, 5.718], [4.488, 10.24, 1.085], [6.338, 7.942, 10.41], [6.021, 3.218, 7.518], [2.978, 8.025, 2.725], [6.72, 3.701, 2.286], [7.392, 6.113, 8.045], [11.052, 8.828, 6.078], [5.739, 8.66, 7.247], [1.436, 10.952, 7.671], [0.382, 2.544, 6.882]], "Si": [[4.682, 9.001, 10.804], [1.374, 7.114, 3.48], [1.346, 8.138, 5.56], [1.578, 2.262, 5.598], [2.624, 9.65, 1.816], [9.421, 9.429, 10.241], [1.91, 4.97, 8.681], [4.129, 8.591, 4.209], [4.155, 7.617, 7.217], [3.481, 6.807, 1.284], [2.798, 10.805, 6.288], [7.214, 3.173, 6.006], [11.012, 5.144, 10.845], [8.987, 1.287, 5.223], [7.823, 8.346, 0.353], [3.746, 1.648, 1.713], [1.706, 8.684, 11.033], [10.393, 1.379, 3.096], [9.188, 9.386, 6.83], [6.449, 8.671, 5.373], [3.756, 2.989, 4.36], [8.269, 4.908, 9.289], [0.695, 1.317, 8.195], [7.219, 2.802, 8.962], [10.254, 0.558, 10.664], [2.38, 5.097, 4.304], [2.155, 4.5, 0.994], [1.986, 2.672, 9.574], [7.526, 3.433, 0.585], [6.49, 1.969, 3.029], [3.65, 0.543, 10.204], [5.415, 5.67, 4.992], [6.371, 7.148, 2.645], [8.879, 0.987, 7.852], [11.226, 6.099, 8.553], [6.987, 7.953, 8.582], [5.721, 5.071, 7.987], [10.287, 3.098, 7.854], [7.31, 10.952, 8.988], [4.704, 3.402, 10.502], [4.436, 2.128, 7.445], [5.269, 10.395, 7.89], [4.99, 4.495, 2.096], [2.987, 4.734, 6.58], [2.126, 10.204, 9.252], [8.861, 1.364, 1.25], [6.054, 6.117, 10.999], [11.037, 7.642, 10.325], [3.509, 6.487, 9.458], [6.163, 10.157, 2.324], [1.242, 0.035, 3.099], [5.406, 0.455, 4.884], [1.31, 1.084, 11.286], [8.162, 6.272, 6.286], [1.033, 2.842, 2.454], [0.12, 10.727, 6.198], [8.985, 6.121, 0.778], [7.639, 5.147, 3.185], [9.92, 7.558, 5.082], [6.292, 0.814, 0.025]]}}, "run_times": ["melt and quenches on learned NEPs in LAMMPS, and an anneal on PET-MAD-S 1.6, 6 runs (100 atoms): 2,309 to 2,475 s each on 4 vCPUs (Intel Xeon).", "r²SCAN+rVV10 relaxation in VASP, 6 runs (100 atoms): 365 to 1,337 s each on 16 vCPUs (AMD EPYC, Intel Xeon).", "r²SCAN response to a field in VASP, with no result, 2 runs: 38 to 41 s each on 16 vCPUs (Intel Xeon).", "r²SCAN+rVV10 elastic constants in VASP, 5 runs (100 atoms): 676 to 916 s each on 16 vCPUs (AMD EPYC, Intel Xeon).", "HSE06 levels in VASP, 4 runs (100 atoms): 92 to 646 s each on 16 vCPUs (AMD EPYC, Intel Xeon).", "r²SCAN optical spectrum in VASP, 4 runs (100 atoms): 256 to 486 s each on 16 vCPUs (AMD EPYC, Intel Xeon).", "r²SCAN response to a field in VASP, 2 runs (100 atoms): 691 to 2,301 s each on 16 vCPUs (AMD EPYC, Intel Xeon).", "r²SCAN+rVV10 force constants in VASP, 2 runs (100 atoms): 611 to 873 s each on 16 vCPUs (AMD EPYC)."]}